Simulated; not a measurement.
{"formula": "K2LaHoS4", "space_group": "P2/m", "property": "relaxed structure and formation energy", "method": {"name": "r²SCAN+rVV10", "program": "our DFT code"}, "notes": ["A learned potential took the relaxation's first steps, and DFT finished it. No distortion of lower symmetry was looked for, except any that an order of spins or orbitals brings, so the crystal may be unstable against one.", "The hull is built from a list of measured and predicted phases of these elements, in the same method. Most of those were relaxed by a learned potential and then loosely by DFT, which in a few left the potential's cell as it was.", "A label such as K1 counts that element's sites, in the structure's order.", "The formation energy is relative to bcc K, double hcp La, hcp Ho (taken without spin, though weak 5d moments would lower that metal by about 20 meV per atom in r²SCAN with 4f frozen) and orthorhombic S₈.", "Our list of phases has no other structure of this formula, so none was compared.", "Ho is calculated as trivalent, with its 4f electrons held in the core, so their moment and levels are left out. Its PAW file is pslibrary's, regenerated with an added f projector that was set by agreement with VASP.", "Holding 4f in the core leaves false steps in formation energy from one lanthanide to the next. The energy above the hull mostly cancels these steps. A frozen 4f shell overstates the lanthanides' contraction. In our r²SCAN tests against measured cells, insulators' volumes were typically 2% too large with Pr or Nd and 1 to 2% too small with Dy to Tm, against 0.5% too large with Y, La or Lu.", "The gap in r²SCAN+rVV10 is usually too narrow, but the 4f levels that are left out, above all Pr's and Tb's, can really lie inside a wide gap, and make the real one narrower still."], "structure": {"cell": {"a": 7.17, "b": 4.131, "c": 7.646, "beta": 108.14}, "sites": [["K", "1a", 0, 0, 0], ["K", "1e", 0.5, 0.5, 0], ["La", "1f", 0, 0.5, 0.5], ["Ho", "1g", 0.5, 0, 0.5], ["S", "2m", 0.2501, 0, 0.7098], ["S", "2n", 0.277, 0.5, 0.2953]], "relaxed_in": "r²SCAN+rVV10", "before_relaxation": {"source": "a calculated one from the Alexandria database", "space_group": "P2/m", "cell": {"a": 7.218, "b": 4.163, "c": 7.757, "beta": 108.01}, "sites": [["K", "1a", 0, 0, 0], ["K", "1e", 0.5, 0.5, 0], ["La", "1f", 0, 0.5, 0.5], ["Ho", "1g", 0.5, 0, 0.5], ["S", "2m", 0.2477, 0, 0.7061], ["S", "2n", 0.2772, 0.5, 0.2981]]}}, "values": {"formation_energy_eV_per_atom": -2.192, "energy_above_hull_meV_per_atom": 14, "band_gap_eV": 2.72, "gap_is_direct": false, "least_direct_gap_eV": 2.74, "density_g_per_cm3": 3.94, "volume_Å3_per_atom": 26.91, "magnetic_order_without_4f_moments": "none", "dimensions_of_bonding": 3, "is_polar": false, "nearest_neighbours_Å": {"Ho–S": 2.75, "La–S": 2.87, "K–S": 3.15}, "neighbours": {"K1": "6 S (4 at 3.24 and 2 at 3.26 Å) [KS₆ octahedron, angles 79 to 101°]", "K2": "6 S at 3.15 Å [KS₆ octahedron, angles 78 to 102°]", "La": "6 S (4 at 2.87 and 2 at 2.89 Å) [LaS₆ octahedron, angles 84 to 96°]", "Ho": "6 S (2 at 2.75 and 4 at 2.78 Å) [HoS₆ octahedron, angles 84 to 96°]", "S1": "1 Ho at 2.75 Å, 2 La at 2.87 Å and 3 K (2 at 3.15 and 1 at 3.26 Å)", "S2": "2 Ho at 2.78 Å, 1 La at 2.89 Å and 3 K (1 at 3.15 and 2 at 3.24 Å)"}, "lowest_mixture_of_other_formulas": [{"formula": "KHoS2", "space_group": "R-3m", "share_of_atoms": 0.5, "formation_energy_eV_per_atom": -2.208, "structure_is_from": "the Materials Project"}, {"formula": "KLaS2", "space_group": "R-3m", "share_of_atoms": 0.5, "formation_energy_eV_per_atom": -2.205, "structure_is_from": "the Materials Project"}], "energy_above_that_mixture_meV_per_atom": 14}, "notes_on_the_results": {"notes": ["Through its 6 S, La shares edges with 2 La and 4 Ho. Through its 6 S, Ho shares edges with 4 La and 2 Ho. That count leaves out K.", "No moments survive from a start with parallel spins.", "The band gap is indirect, from Γ to the zone-boundary point k = (0.5, 0.5, −0.5). The least direct gap lies at Γ. Here k is in the reciprocal axes of the conventional cell."], "on_the_method": {"known_error": "On compounds with a large volume per atom in our tests, it missed measured formation enthalpies by 0.06 eV per atom and volumes by 1.7% on average. Its competing phases and elements may have used any of our builds. Put on one zero, their energies agreed within 0.13 meV per atom in nine of ten, but about one magnetic run in fifty ended in another state."}}, "run_times": {"relaxation_and_ground_state": ["The learned potential PET-OMat, first guess at the structure, which DFT may not use (8 atoms): 11 s on 4 vCPUs (AMD EPYC).", "Our DFT code, r²SCAN+rVV10 single point, 2 runs (8 atoms): 17 s (168 k-points) and 20 s (48 k-points, spin-polarised) on 4 vCPUs (Intel Xeon).", "Our DFT code, r²SCAN+rVV10 relaxation (8 atoms, 48 k-points, 5 steps): 17 s on 4 vCPUs (Intel Xeon).", "Our DFT code, r²SCAN+rVV10 single point with band energies (8 atoms, 48 k-points, bands at 111 k-points): 8 s on 16 vCPUs (Intel Xeon).", "Our DFT code, r²SCAN+rVV10 single point with band energies (8 atoms, 48 k-points, bands at 21 k-points): 11 s on 4 vCPUs (Intel Xeon).", "Together these used 7.2 vCPU-minutes."]}}